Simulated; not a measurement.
{"formula": "Al8SbAs7", "space_group": "F-43m", "property": "a dopant's or impurity's charge states, levels and formation energy", "of": {"defect": "Ag on Al's site", "site": ["Al", "16e", 0.6246, 0.6246, 0.6246]}, "series": ["Guests on Al's site in Al8SbAs7 (F-43m)", "Ag on Al's site in different crystals"], "results": {"r²SCAN": {"method": {"name": "r²SCAN supercell at one k-point, searched from several starting structures in PBEsol, corrected for its size, and set against HSE06's band edges, with the energies of the states that are stable or nearly so from a larger supercell of 128 atoms at four k-points", "program": "VASP 6.6.1 for the supercells and the alignment of the band edges, and our DFT code for the host's permittivities, gap in HSE06 and competing phases, with our own scripts for the search, the relaxations and the size correction", "known_error": "As it's run here, against 33 measured levels of 4d and 5d metals on a site (21 in Si or Ge), this method was 0.18 eV off on average, or 14% of the gap (35% at worst), and mostly too high, where guessing mid-gap is 26% off. Any that it didn't find in the gap (5) count as at its edge. That passed our mark. The tests of the method as it's run here weren't blind: the calculation, and our rules for which values count, were refined after results on those cases had been seen, though nothing was fitted to them. Localised holes have come out as much as 0.8 eV too deep, which for Zn in Ga₂O₃ was 108% of the measured depth. Formation energies were checked only for 8 interstitial 3d metals in Si, and were 0.43 eV (16%) from measured ones on average, and mostly too low.", "formation_energies": "They are VASP's, all raised by 0.03 eV, which is our DFT code's difference from it on single points at a charge of −2, each with its own elements. That is because VASP's PAW files here are lighter."}, "values": {"host_band_gap_in_HSE06_eV": 1.65, "stable_charges": [0, -1, -2], "further_charges_may_be_stable": true, "transition_levels": [{"charges": "0/-1", "above_valence_band_eV": null, "below_conduction_band_eV": null}, {"charges": "-1/-2", "rests_on": "the carrier's orbital in the distorted cell without it, which avoids self-interaction", "above_valence_band_eV": 1.05, "below_conduction_band_eV": 0.6, "kind": "hole localised at the defect"}], "formation_energy_with_fermi_level_at_valence_band_top_eV": {"0": null, "-1": 2.93, "-2": 3.98}, "formation_energy_with_fermi_level_in_mid_gap_eV": 2.11, "growth_for_these_energies": {"favours_the_defect": "most", "chemical_potentials_from_elements_at_0_K_eV": {"Ag": 0.0, "Al": -0.54}, "in_equilibrium_with": ["the phases into which the crystal would decompose, in its place", "elemental Ag", "elemental Sb", "solid AlSb from the Materials Project"]}, "unpaired_electrons": {"-1": 1, "-2": 0}}, "bader_charges": {"method": "Bader's partition of r²SCAN's density in our DFT code, on VASP's structures and spins, in units of e. They are usually much smaller than formal charges.", "by_the_cell's_charge": {"−2": {"guest": 0.09, "atom_that_it_replaces": 2.09, "nearest_neighbours": [{"element": "As", "count": 4, "mean_charge": -1.89, "in_the_perfect_crystal": -2.09}]}}}, "second_code": {"method": "Our DFT code repeated the stable states in r²SCAN as single points on VASP's structures and spins, with its own PAW files and its own energies of the elements. It then searched each for a lower electronic state, with the spin free and the atoms held. The structures, the band edges, any change in a larger supercell and any hydrogen-like estimate are taken from the first calculation, so those aren't checked. For a localised carrier only the closed shell at its structure was repeated, since its energy is taken from that.", "levels_above_valence_band": {"(−1/−2)": {"VASP_eV": 1.05, "dft_eV": 1.05, "difference_as_percent_of_the_gap": -0.1}}, "formation_energy_from_the_elements_in_mid_gap": {"VASP_eV": 2.62, "dft_eV": 2.65, "difference_as_percent": 1.1}, "search_by_charge": {"−2": "It found no state more than 0.05 eV lower."}}}, "HSE06": {"method": {"name": "HSE06 supercell at one k-point, with the atoms relaxed from where r²SCAN left them after a search in PBEsol, and corrected for its size, with r²SCAN's changes of energy in a larger supercell of 128 atoms at four k-points", "program": "Our DFT code, after the semilocal runs in VASP 6.6.1, with our own scripts for the search, the relaxations and the size correction", "known_error": "As it's run here, against 33 measured levels of 4d and 5d metals on a site (21 in Si or Ge), this method was 0.12 eV off on average, or 10% of the gap (32% at worst), and mostly too high, where guessing mid-gap is 26% off. Any that it didn't find in the gap (6) count as at its edge. That passed our mark. The tests of the method as it's run here weren't blind: the calculation, and our rules for which values count, were refined after results on those cases had been seen, though nothing was fitted to them. It usually binds a localised hole less deeply than the study in r²SCAN does."}, "values": {"host_band_gap_eV": 1.66, "stable_charges": [0, -1, -2], "transition_levels": [{"charges": "0/-1", "above_valence_band_eV": 0.37, "below_conduction_band_eV": 1.29, "doubt": "Its hole may be widely spread, which in so small a cell makes it too deep"}, {"charges": "-1/-2", "above_valence_band_eV": 0.92, "below_conduction_band_eV": 0.74}], "capture_of_a_carrier": {"charge_before": -1, "captures": "electron", "zero_phonon_line_eV": 0.74, "relaxation_energy_eV": 0.12, "mean_phonon_energy_meV": 37, "huang_rhys_factor": 3.2, "classical_barrier_to_nonradiative_capture_eV": 0.83, "emission_peak_if_radiative_eV": 0.62, "emission_width_at_300_K_eV": 0.2}}}, "DD-RSH-CAM": {"method": {"name": "DD-RSH-CAM supercell at one k-point, with the atoms relaxed from where r²SCAN left them after a search in PBEsol, and from its own state with a further hole, and corrected for its size, with r²SCAN's changes of energy in a larger supercell of 128 atoms at four k-points", "program": "Our DFT code, after the semilocal runs in VASP 6.6.1, with our own scripts for the search, the relaxations and the size correction", "known_error": "As it's run here, against 31 measured levels of 4d and 5d metals on a site (21 in Si or Ge), this method was 0.17 eV off on average, or 13% of the gap (32% at worst), and mostly too high, where guessing mid-gap is 25% off. Any that it didn't find in the gap (6) count as at its edge. That passed our mark. It gave no value for 2 more. The tests of the method as it's run here weren't blind: the calculation, and our rules for which values count, were refined after results on those cases had been seen, though nothing was fitted to them. Localised holes have come out over 1 eV too deep, which for Li in MgO is over 150% of the measured depth."}, "values": {"host_band_gap_eV": 1.78, "stable_charges": [0, -1, -2], "transition_levels": [{"charges": "0/-1", "above_valence_band_eV": 0.45, "below_conduction_band_eV": 1.33, "doubt": "Its hole may be widely spread, which in so small a cell makes it too deep"}, {"charges": "-1/-2", "above_valence_band_eV": 0.98, "below_conduction_band_eV": 0.8}], "capture_of_a_carrier": {"charge_before": -1, "captures": "electron", "zero_phonon_line_eV": 0.8, "relaxation_energy_eV": 0.12, "mean_phonon_energy_meV": 36, "huang_rhys_factor": 3.2, "classical_barrier_to_nonradiative_capture_eV": 1.0, "emission_peak_if_radiative_eV": 0.69, "emission_width_at_300_K_eV": 0.2}}}}, "formation_energy_from_the_elements_in_mid_gap": {"about": "The guest comes from its element at 0 K, and any atom that it replaces returns to its own, so no compound limits their chemical potentials. The Fermi level is in the middle of HSE06's gap, and each method has its own lowest charge there. The elements have r²SCAN's structures and magnetic orders in each method, but for weak moments and moves worth under 0.05 eV, and any change that r²SCAN found in a larger supercell is added in each, unless the notes on HSE06 say otherwise. Unless it's noted otherwise, the r²SCAN and rev-vdW-DF2 values are VASP's, shifted by our DFT code's difference from it on single points in r²SCAN. The HSE06 value comes from the same code and supercells as its levels, with no dispersion forces. The rev-vdW-DF2 value comes from single points in VASP on r²SCAN's structures and spins, at each charge within 0.5 eV of the lowest in r²SCAN. HSE06's and rev-vdW-DF2's formation energies haven't been checked against measurements.", "r²SCAN": {"program": "VASP, shifted towards our DFT code", "charge": -1, "energy_eV": 2.65}, "HSE06": {"program": "our DFT code", "charge": -1, "energy_eV": 2.66, "by_charge_with_fermi_level_at_valence_band_top_eV": {"0": 3.12, "−1": 3.49, "−2": 4.42}}, "rev-vdW-DF2": {"no_value": "In r²SCAN the state in mid-gap has a localised carrier that this functional isn't expected to hold, so it wasn't run."}, "agreement": {"on_the_sign": "they agree", "spread_eV": 0.01, "spread_as_percent_of_the_mean_size": 0}}, "explaining_quantities": {"about": "These are for the first supercell, and the charges that came out stable, except those whose energy is only an estimate. Each functional relaxes from the last one's structure, and stops once it's predicted to gain under 8 meV more (16 in r²SCAN, after its first step), so distances may be a few hundredths of an Å off its own minimum, or still the last one's. One k-point can split bonds that should be equal, by as much as 6% for a soft centre in a narrow gap, and so a splitting of that size doesn't show a real distortion. A guest's move off its site may be false too. Orbitals are Kohn–Sham ones at the supercell's one k-point, which misses the band edges, and count from that functional's own valence-band top with no correction for the cell's charge, so they aren't transition levels. The nearest atoms needn't all be bonded.", "host_band_edges_on_r²SCAN's_structure_with_the_mean_potentials_aligned": {"r²SCAN": {"valence_band_top_eV": 0.0, "conduction_band_bottom_eV": 1.37}, "HSE06": {"valence_band_top_eV": -0.25, "conduction_band_bottom_eV": 1.4}}, "host_static_permittivity_in_r²SCAN_principal_values": [10.5, 10.5, 10.5], "r²SCAN": {"moments_and_shares": "within VASP's atomic spheres", "nearest_atoms_of_the_replaced_atom_Å": {"As": [2.48, 2.48, 2.48, 2.49]}, "by_charge": {"-1": {"nearest_atoms_Å": {"As": [2.56, 2.56, 2.56, 2.61]}, "guest_off_its_site_Å": 0.04, "largest_move_of_a_host_atom_Å": 0.11, "percent_of_the_trapped_carrier_on_the_guest": 27}, "-2": {"nearest_atoms_Å": {"As": [2.55, 2.58, 2.58, 2.58]}, "guest_off_its_site_Å": 0.03, "largest_move_of_a_host_atom_Å": 0.1, "the_cell's_moment_μB": 0, "highest_filled_orbital": {"eV": 0.33, "percent_on_the_guest": 26}, "lowest_empty_orbital": {"eV": 1.92, "percent_on_the_guest": 2}}}}, "HSE06": {"moments_and_shares": "Hirshfeld's and Voronoi's, in our DFT code", "nearest_atoms_of_the_replaced_atom_Å": {"As": [2.48, 2.49, 2.49, 2.49]}, "by_charge": {"0": {"nearest_atoms_Å": {"As": [2.55, 2.61, 2.61, 2.62]}, "guest_off_its_site_Å": 0.04, "the_cell's_moment_μB": 2, "moment_on_the_guest_μB": 0.26, "highest_filled_orbital": {"eV": -0.1, "percent_on_the_guest": 3}, "lowest_empty_orbital": {"eV": 0.52, "percent_on_the_guest": 13}}, "-1": {"nearest_atoms_Å": {"As": [2.56, 2.57, 2.6, 2.6]}, "guest_off_its_site_Å": 0.02, "largest_move_of_a_host_atom_Å": 0.12, "the_cell's_moment_μB": 1, "moment_on_the_guest_μB": 0.14, "highest_filled_orbital": {"eV": 0.14, "percent_on_the_guest": 12}, "lowest_empty_orbital": {"eV": 0.6, "percent_on_the_guest": 14}}, "-2": {"nearest_atoms_Å": {"As": [2.55, 2.57, 2.58, 2.58]}, "guest_off_its_site_Å": 0.03, "largest_move_of_a_host_atom_Å": 0.1, "the_cell's_moment_μB": 0, "highest_filled_orbital": {"eV": 0.25, "percent_on_the_guest": 13}, "lowest_empty_orbital": {"eV": 2.22, "percent_on_the_guest": 1}}}}, "DD-RSH-CAM": {"moments_and_shares": "Hirshfeld's and Voronoi's, in our DFT code", "nearest_atoms_of_the_replaced_atom_Å": {"As": [2.48, 2.49, 2.49, 2.49]}, "by_charge": {"0": {"nearest_atoms_Å": {"As": [2.56, 2.63, 2.63, 2.64]}, "guest_off_its_site_Å": 0.03, "largest_move_of_a_host_atom_Å": 0.15, "the_cell's_moment_μB": 2, "moment_on_the_guest_μB": 0.23, "highest_filled_orbital": {"eV": -0.12, "percent_on_the_guest": 3}, "lowest_empty_orbital": {"eV": 0.69, "percent_on_the_guest": 11}}, "-1": {"nearest_atoms_Å": {"As": [2.57, 2.58, 2.61, 2.61]}, "guest_off_its_site_Å": 0.02, "largest_move_of_a_host_atom_Å": 0.14, "the_cell's_moment_μB": 1, "highest_filled_orbital": {"percent_on_the_guest": 11}, "lowest_empty_orbital": {"eV": 0.76, "percent_on_the_guest": 12}}, "-2": {"nearest_atoms_Å": {"As": [2.56, 2.58, 2.59, 2.58]}, "guest_off_its_site_Å": 0.04, "largest_move_of_a_host_atom_Å": 0.11, "the_cell's_moment_μB": 0, "highest_filled_orbital": {"percent_on_the_guest": 11}, "lowest_empty_orbital": {"eV": 2.34, "percent_on_the_guest": 1}}}}}, "structure": {"host": {"relaxed_in": "r²SCAN", "relaxed_by": "our DFT code", "cell": {"a": 11.485}, "sites": [["Al", "16e", 0.13, 0.13, 0.13], ["Al", "16e", 0.6246, 0.6246, 0.6246], ["Sb", "4a", 0, 0, 0], ["As", "4b", 0.5, 0.5, 0.5], ["As", "24g", 0.5005, 0.25, 0.25]], "starting_structure": "an ordered model of a disordered alloy, made by putting other elements into a structure from the Materials Project or the Crystallography Open Database and relaxing it with the learned potential PET-OMat"}, "defect_in_r²SCAN": {"supercell_vectors_Å": [[0.0, 11.485, 0.0], [-11.485, 0.0, 0.0], [0.0, 0.0, 11.485]], "the_16_nearest_atoms_from_the_guest_by_charge_Å": {"-1": [["As", 1.46, 1.46, -1.51], ["As", -1.55, 1.45, 1.44], ["As", 1.45, -1.55, 1.44], ["As", -1.52, -1.52, -1.48], ["Al", 2.83, -0.06, 2.83], ["Al", -0.06, 2.83, 2.83], ["Al", 2.85, 2.85, -0.07], ["Al", 0.08, 2.8, -2.95], ["Al", 2.8, 0.08, -2.95], ["Al", 0.0, -2.88, -2.87], ["Al", -2.88, 0.0, -2.87], ["Al", -2.97, 0.07, 2.8], ["Al", 0.07, -2.97, 2.8], ["Al", 2.82, -2.98, 0.07], ["Al", -2.98, 2.82, 0.07], ["Al", -2.9, -2.9, 0.0]], "-2": [["As", 1.47, 1.48, -1.47], ["As", -1.5, -1.5, -1.47], ["As", 1.47, -1.5, 1.5], ["As", -1.5, 1.47, 1.5], ["Al", 2.85, 2.85, -0.03], ["Al", 2.79, 0.08, -2.91], ["Al", 0.08, 2.8, -2.91], ["Al", -0.07, -2.88, -2.84], ["Al", -2.88, -0.06, -2.84], ["Al", -2.87, -2.87, -0.03], ["Al", 2.85, -0.07, 2.89], ["Al", -0.07, 2.85, 2.89], ["Al", 2.8, -2.95, 0.12], ["Al", -2.95, 2.8, 0.12], ["Al", 0.09, -2.94, 2.82], ["Al", -2.94, 0.09, 2.82]]}}}, "notes": {"on all the methods": ["Charges from +2 to −4 were calculated, in a supercell of 64 atoms whose images lie 11.5 Å apart. There, at one mean-value k-point, away from Γ, VASP relaxed 72 defect structures with PBEsol, and then, with r²SCAN, the best at each charge that the defect held. A relaxation stops, often at its first step in the second functional, once it is predicted to gain under 4 meV more in the first or 8 meV in the second (16 after its first step), and that gain is counted. One that runs out of steps may have up to 50 meV left. The size correction (after Kumagai and Oba) uses a static permittivity of 10.5. Of the structures in PBEsol, 20 began from random distortions on the reported site, at charges of +2, +1, 0, −1 and −2. Where PBEsol left other forms near the best there, the lowest few were relaxed in r²SCAN too. That stage found no clearly lower state that is counted. Each of two sites of Al had its own search through the charges. The numbers here are for the site Al2, on which the defect costs least in PBEsol at a charge of −2.", "The levels on the other site are only for information, and are from r²SCAN's energies in the first supercell, counted from HSE06's valence-band top. On Al1 it costs 0.24 eV less in mid-gap, and has (0/−1) at 0.45 eV; (−1/−2) at 1.44 eV, though not all of that is settled.", "Only the nearest neighbours are listed, so longer bonds may be left out.", "An element's sites are numbered in the order in which the structure lists them.", "Every value leaves out spin–orbit coupling, which in r²SCAN narrows the host's gap by 0.13 eV (9%).", "The host was relaxed with its symmetry kept. On a coarser k-mesh that both codes took, VASP's gap with the supercell's PAW files differs from our DFT code's in HSE06 by +0.020 eV (+1.2%), and in DD-RSH-CAM by +0.085 eV (+4.8%). The conduction-band bottom is set by our DFT code's gap, so depths below it from VASP's cells would change by as much against VASP's own.", "DD-RSH-CAM's share of exact exchange comes from the electronic permittivity in r²SCAN, and wasn't made self-consistent. Fitted to the screening in the random-phase approximation on r²SCAN's bands, its inverse range is 1.18 Å⁻¹.", "The search can still miss a lower structure. In 91 settled defects of a random sample, twelve further random starting structures at each charge that they held lowered the least energy at some Fermi level by over 0.1 eV in 11, in r²SCAN's first supercell. The median of those falls was 0.4 eV (17% of the gap), and the largest 1.9 eV. Counting unstable charges too, 27 of 424 states fell by over 0.1 eV. This record's values include no such further random structures.", "To scale any error here, 0.1 eV is 6% of this crystal's gap in HSE06. The tests and other runs of ours that the methods' notes cite mostly used earlier builds of the programs."], "on r²SCAN": ["Aligned by the mean electrostatic potential, HSE06's valence-band top lies 0.25 eV below r²SCAN's, and its conduction-band bottom 0.03 eV above r²SCAN's, whose gap is 1.37 eV with the supercell's settings. Unless it is said below, a deep level stays put while those edges move, so its depth changes by that edge's shift.", "With r²SCAN, VASP also relaxed the states that are stable or nearly so in a larger supercell, of 128 atoms whose images lie 16.2 Å apart, and corrected them likewise. That changed their energies by +0.01 eV at −1, −0.06 eV at −1 with the hole trapped and +0.09 eV at −2. In that cell they and the perfect crystal were last relaxed with four k-points in place of one, which by itself changed their energies by up to 0.01 eV, except that a state with a trapped or a widely spread carrier kept one, and takes that change from a state without it. The results include those changes, while the structures and the relaxation that follows a capture are the first cell's. Any other charge takes the change of the nearest one that was repeated without a trapped carrier. Counting from the valence-band top, the first cell alone gave (0/−1) not settled; (−1/−2) at 0.90 eV. A still larger cell might move (−1/−2) by up to as much again, either way.", "The level (0/−1) isn't given: a further hole may well be held like the one before it, but this method can't show how deeply. At the level (−1/−2) the hole is localised on and around one As (one with 1 Ag and 3 Al neighbours). Its energy is taken from the orbital that it empties, in the distorted cell with that orbital filled, since r²SCAN would spread it out, and moves with the valence-band top from r²SCAN to HSE06. It isn't known whether the defect can turn positive.", "At a charge of −2, it has 4 As at 2.55 to 2.58 Å, where Al had 4 As at 2.48 Å. At a charge of −1 the defect has the localised hole. 29% of its orbital is on one As, with 27% on one Ag and 15% in all on two more As nearby. The first As's 3 bonds to Al, of 2.42 Å, lengthen by 0.04 Å, and its bond to Ag, of 2.58 Å, lengthens by 0.04 Å.", "These energies put the crystal 20 meV per atom above its competing phases of other formulas, which is within the functional's error, so it is taken as level with them, which narrows the chemical potentials' range or fixes them.", "The following capture's numbers are only for information, and aren't settled, since the carrier is loosely trapped, and in an earlier test in GaN such a one's emission came out 0.8 eV too low, or 23% of its gap. At a charge of −1 the defect can capture an electron from the conduction-band bottom, which frees 0.60 eV. The atoms then move, by 1.4 amu^½ Å in mass-weighted distance, and give 0.13 eV to phonons, so the emission peaks at 0.47 eV. Of that relaxation, 0.02 eV is the correction for the cell's size, mostly for the ions' polarisation beyond it. The motion and its forces are only those within the cell. By the forces that set off that motion, the phonons' mean energy is 37 meV, and so the Huang–Rhys factor is 3.5. That makes the band 0.16 eV wide at half its height in the cold, and 0.21 eV at 300 K. The two states' parabolas cross 0.43 eV up, which is the classical barrier to capture without light. Any error in HSE06's gap passes into these energies.", "Where Ag has a partly filled d or f shell, its levels are less sure, since r²SCAN misplaces such a shell.", "These further numbers aren't settled. A state at a charge of 0 isn't counted, since this method can't put a further, loosely held hole on the same footing as the trapped first one. If it is counted, then by r²SCAN's own states, at +2, +1, 0, −1 and −2, without the trapped one, (0/−1) lies 0.31 eV above the valence-band top. A carrier in a wide orbital is counted from its band edge there, and moves with it from r²SCAN to HSE06. The energy of so spread a hole depends on the cell. At its one k-point, the perfect crystal's highest filled level lies 0.14 eV below the valence-band top.", "These numbers aren't settled, and are only for information. With the Fermi level at the valence-band top, the formation energy came out at 2.85 eV or less at a charge of 0. A bound isn't a run's energy, but that of the next charge with a weakly bound carrier added.", "In GaN, two holes that spread as far over their neighbours as this one still came out about 0.2 eV too deep, or 6% of its gap, in the larger supercell.", "The chemical potentials rest on energies at 0 K in r²SCAN, by our DFT code, of the elements, the host and any competing phases, each relaxed within its symmetry and searched for lower magnetic states in small cells. Those phases were picked from lists of known and predicted crystals by earlier calculations and learned potentials' estimates, so one may have been missed. Unmeasured cells that seem to be only the host with a little of the guest weren't counted."], "on HSE06": ["Our DFT code then relaxed the perfect cell and seven of the defect's structures in HSE06, on the same lattice. The perfect cell's atoms moved by up to 0.01 Å, which gained 0.00 eV, and the defect's structures were given the same moves beforehand. The valence-band top and the gap of 1.66 eV are HSE06's by our DFT code for the crystal's own cell, whose atoms were relaxed likewise, but on a k-mesh and with its symmetry kept. That widened the gap by 0.01 eV.", "A carrier that is widely spread in r²SCAN isn't shown to be localised in the hybrid. In so small a cell such a hole's exchange with itself and the size correction tend to make its level too deep, and it may really be shallow.", "At each structure's end our DFT code searched for a lower electronic state, with the net spin free. The atoms were held in that search, so it can miss a state that is lower only once they have moved. For the states that count it found none more than 0.03 eV lower.", "With r²SCAN, VASP also relaxed the states that are stable or nearly so in a larger supercell, of 128 atoms whose images lie 16.2 Å apart, and corrected them likewise. That changed their energies by −0.06 eV at −1 and +0.09 eV at −2. In that cell they and the perfect crystal were last relaxed with four k-points in place of one, which by itself changed their energies by up to 0.01 eV, except that a state with a trapped or a widely spread carrier kept one, and takes that change from a state without it. HSE06 wasn't run in that cell, and its energies at those charges are given the same changes. A still larger cell might move a level by up to as much again, either way. Any other charge takes the change of the nearest one that was repeated without a trapped carrier. Where its own hole is spread and not trapped, that state takes the change of the one without it.", "As the Fermi level rises through the gap, the defect's charge goes from 0 to −1, then −2. (0/−1) lies 0.37 eV above the valence-band top and 1.29 eV below the conduction-band bottom. (−1/−2) lies 0.92 eV above the valence-band top and 0.74 eV below the conduction-band bottom. No positive state was found to be stable in the gap (though the crossing (+1/0) lies only 0.07 eV inside the valence band).", "Counting from the valence-band top, the study from r²SCAN's energies, in HSE06's gap of 1.65 eV on r²SCAN's structure, has (0/−1) not settled; (−1/−2) at 1.05 eV. That study's energy at a charge of −1 isn't plain r²SCAN's, whose self-interaction tends to spread a carrier. The trapped hole's energy is taken from its orbital, as calculated in the same structure without that carrier.", "At a charge of −2, it has 4 As at 2.57 Å, where Al had 4 As at 2.49 Å. At a charge of −1, with one unpaired electron and 58% of the atoms' spin on two As and one Ag, it has 4 As at 2.56 to 2.60 Å, where Al had 4 As at 2.49 Å. At a charge of 0, with two unpaired electrons and 59% of the atoms' spin on three As and one Ag, it has 4 As at 2.55 to 2.62 Å, where Al had 4 As at 2.49 Å.", "The defect's own relaxation in HSE06 gained 0.02 eV at +1, 0.02 eV at 0, 0.01 eV at −1 and 0.02 eV at −2. With self-interaction taken out, the study in r²SCAN traps a hole 1.05 eV from the valence-band top, at a charge of −1. Methods can differ by half an eV or more on such a carrier, even on one structure.", "At a charge of −1 the defect can capture an electron from the conduction-band bottom, which frees 0.74 eV. The atoms then move, by 1.5 amu^½ Å in mass-weighted distance, and give 0.12 eV to phonons, so the emission peaks at 0.62 eV. By the forces that set off that motion, the phonons' mean energy is 37 meV, and so the Huang–Rhys factor is 3.2. That makes the band 0.15 eV wide at half its height in the cold, and 0.20 eV at 300 K. The two states' parabolas cross 0.83 eV up, which is the classical barrier to capture without light. Any error in HSE06's gap passes into these energies. Stiff modes rule the phonons' mean energy, so the Huang–Rhys factor is a lower bound. This isn't the light of a transition within Ag's own d or f shells, which wasn't calculated. This hybrid's light, as it's calculated here, wasn't checked against measurement. This capture's relaxation rests on one k-point in the first supercell, and has no usable check on more. ", "Where Ag has a partly filled d or f shell, its levels are less sure, since its starting structures and spins come from semilocal functionals, and a hybrid too can misplace such a shell.", "These further numbers aren't settled. A state at a charge of +2 isn't counted, since a carrier is held only weakly or loosely, and a distortion that wasn't calculated might trap it. If it is counted, then by HSE06's own states, at +2, +1, 0, −1 and −2, the uncounted state at a charge of +2 misses being stable by 0.38 eV. The energy of so spread a hole depends on the cell. At its one k-point, the perfect crystal's highest filled level lies 0.19 eV below the valence-band top, and the hole gains up to 0.09 eV by exchange with itself.", "The search can miss holes that are trapped on separate anions, and the hybrid was given a further start for them only where its notes say so, on one choice of atoms. So a state with several holes may lie lower than any here, by some tenths of an eV or more, which would move or add levels on the valence band's side."], "on DD-RSH-CAM": ["Our DFT code then relaxed the perfect cell and eight of the defect's structures in DD-RSH-CAM, on the same lattice. The perfect cell's atoms moved by up to 0.01 Å, which gained 0.00 eV, and the defect's structures were given the same moves beforehand. The valence-band top and the gap of 1.78 eV are DD-RSH-CAM's by our DFT code for the crystal's own cell, whose atoms were relaxed likewise, but on a k-mesh and with its symmetry kept. That hardly changed the gap. DD-RSH-CAM's share of exact exchange falls from 100% at short range to 12% at long range, which is the inverse of the crystal's electronic permittivity, and is half way between at 0.4 Å.", "A carrier that is widely spread in r²SCAN isn't shown to be localised in the hybrid. In so small a cell such a hole's exchange with itself and the size correction tend to make its level too deep, and it may really be shallow.", "At each structure's end our DFT code searched for a lower electronic state, with the net spin free. The atoms were held in that search, so it can miss a state that is lower only once they have moved. For the states that count it found none more than 0.03 eV lower.", "At a charge of +1 the defect was also relaxed from this hybrid's state at a charge of 0, with a further hole put on another As nearby, which gave no clearly lower state with that hole trapped.", "With r²SCAN, VASP also relaxed the states that are stable or nearly so in a larger supercell, of 128 atoms whose images lie 16.2 Å apart, and corrected them likewise. That changed their energies by −0.06 eV at −1 and +0.09 eV at −2. In that cell they and the perfect crystal were last relaxed with four k-points in place of one, which by itself changed their energies by up to 0.01 eV, except that a state with a trapped or a widely spread carrier kept one, and takes that change from a state without it. DD-RSH-CAM wasn't run in that cell, and its energies at those charges are given the same changes. A still larger cell might move a level by up to as much again, either way. Any other charge takes the change of the nearest one that was repeated without a trapped carrier. Where its own hole is spread and not trapped, that state takes the change of the one without it.", "As the Fermi level rises through the gap, the defect's charge goes from 0 to −1, then −2. (0/−1) lies 0.45 eV above the valence-band top and 1.33 eV below the conduction-band bottom. (−1/−2) lies 0.98 eV above the valence-band top and 0.80 eV below the conduction-band bottom. No positive state was found to be stable in the gap.", "Counting from the valence-band top, the study from r²SCAN's energies, in HSE06's gap of 1.7 eV, has (0/−1) not settled; (−1/−2) at 1.05 eV. That puts (−1/−2) 0.60 eV below HSE06's conduction-band bottom. That study's energy at a charge of −1 isn't plain r²SCAN's, whose self-interaction tends to spread a carrier. The trapped hole's energy is taken from its orbital, as calculated in the same structure without that carrier.", "At a charge of −2, it has 4 As at 2.58 Å, where Al had 4 As at 2.48 Å. At a charge of −1, with one unpaired electron and 57% of the atoms' spin on two As and one Ag, it has 4 As at 2.57 to 2.61 Å, where Al had 4 As at 2.48 Å. At a charge of 0, with two unpaired electrons and 59% of the atoms' spin on three As and one Ag, it has 4 As at 2.56 to 2.64 Å, where Al had 4 As at 2.48 Å.", "In DD-RSH-CAM some of the charge is in a band at a charge of +1, so that state is left out.", "The defect's own relaxation in DD-RSH-CAM gained 0.02 eV at 0, 0.02 eV at −1 and 0.02 eV at −2. With self-interaction taken out, the study in r²SCAN traps a hole 1.05 eV from the valence-band top, at a charge of −1. Methods can differ by half an eV or more on such a carrier, even on one structure.", "At a charge of −1 the defect can capture an electron from the conduction-band bottom, which frees 0.80 eV. The atoms then move, by 1.5 amu^½ Å in mass-weighted distance, and give 0.12 eV to phonons, so the emission peaks at 0.69 eV. By the forces that set off that motion, the phonons' mean energy is 36 meV, and so the Huang–Rhys factor is 3.2. That makes the band 0.15 eV wide at half its height in the cold, and 0.20 eV at 300 K. The two states' parabolas cross 1.0 eV up, which is the classical barrier to capture without light. Any error in DD-RSH-CAM's gap passes into these energies. Stiff modes rule the phonons' mean energy, so the Huang–Rhys factor is a lower bound. This isn't the light of a transition within Ag's own d or f shells, which wasn't calculated. This hybrid's light, as it's calculated here, wasn't checked against measurement. This capture's relaxation rests on one k-point in the first supercell, and has no usable check on more. ", "Where Ag has a partly filled d or f shell, its levels are less sure, since its starting structures and spins come from semilocal functionals, and a hybrid too can misplace such a shell.", "These further numbers aren't settled. A state at a charge of +1 isn't counted, since some of the charge is in a band. States at a charge of +2 and +1 aren't counted, since a carrier is held only weakly or loosely, and a distortion that wasn't calculated might trap it. If they are counted, then by DD-RSH-CAM's own states, at +2, +1, 0, −1 and −2, (+1/0) lies 0.01 eV above the valence-band top, the uncounted state at a charge of +2 misses being stable by 0.22 eV and the uncounted state at a charge of +1 misses being stable by 0.10 eV. The energy of so spread a hole depends on the cell. At its one k-point, the perfect crystal's highest filled level lies 0.19 eV below the valence-band top, and the hole gains up to 0.19 eV by exchange with itself.", "The search can miss holes that are trapped on separate anions, and the hybrid was given a further start for them only where its notes say so, on one choice of atoms. So a state with several holes may lie lower than any here, by some tenths of an eV or more, which would move or add levels on the valence band's side.", "A further hole began with its spin parallel to the others. "]}, "run_times": ["HSE06 single point, with a search for lower states, in our DFT code, 2 runs (64 atoms): 145 to 213 s each on 8 vCPUs (AMD EPYC, Intel Xeon).", "HSE06 relaxation, with a search for lower states, in our DFT code, 8 runs (64 atoms): 131 to 1,009 s each on 8 vCPUs (AMD EPYC, Intel Xeon).", "HSE06 band edges of the host in our DFT code, 2 runs (16 atoms): 30 to 36 s each on 16 vCPUs (Intel Xeon).", "HSE06 relaxation of the host's own cell in our DFT code (16 atoms): 30 s on 8 vCPUs (AMD EPYC).", "DD-RSH-CAM single point, with a search for lower states, in our DFT code, 2 runs (64 atoms): 105 to 316 s each on 8 vCPUs (AMD EPYC, Intel Xeon).", "DD-RSH-CAM relaxation, with a search for lower states, in our DFT code, 9 runs (64 atoms): 217 to 3,529 s each on 8 vCPUs (AMD EPYC, Intel Xeon).", "DD-RSH-CAM band edges of the host in our DFT code (16 atoms): 49 s on 16 vCPUs (Intel Xeon).", "DD-RSH-CAM relaxation of the host's own cell in our DFT code (16 atoms): 45 s on 8 vCPUs (AMD EPYC).", "HSE06 single point of a reference in our DFT code, 2 runs (1 atoms): 9 s each on 8 vCPUs (AMD EPYC).", "r²SCAN single point, with a search for lower states, in our DFT code, 3 runs (64 atoms): 41 to 105 s each on 8 vCPUs (AMD EPYC, Intel Xeon).", "r²SCAN single point of a reference in our DFT code, 2 runs (1 atoms): 3 to 5 s each on 8 vCPUs (AMD EPYC)."]}